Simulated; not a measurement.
{"film": "Ir", "face": "Ir(111)", "precursor": "Ir(hfac)(CO)2", "co_reactants": ["N2O"], "abbreviations": {"Hhfac": "hexafluoroacetylacetone (enol), C5H2O2F6", "hfac": "hexafluoroacetylacetonate, C5HO2F6"}, "about": "A calculated cycle of thermal atomic layer deposition (ALD), in growth on one face of the film itself, so it says nothing of nucleation on another material. Its values are calculated, and use a measurement only where they say so. The precursor and the process may never have been tried, and volatility wasn't calculated. * marks an adsorbed species, (g) a gas and (s) a solid. Formulas show which atoms are joined, and no multiple bonds.", "caveat": "In rev-vdW-DF2's tests of this slab with Cl, CO and an adatom, a finer k-mesh than the energies' moved an energy of adsorption by up to 0.02 eV (1.0%), a wider cell (where the site was the same) by 0.05 eV (2.3%), and more held layers by 0.06 eV (2.9%), where the percentages are of those energies' mean size.", "series": ["Thermal ALD on Ir(111) with N2O, in which the metal's precursor changes", "Thermal ALD on Ir(111) from Ir(hfac)(CO)2, in which the co-reactant changes", "Thermal ALD from Ir(hfac)(CO)2 and N2O, in which the film or its face changes"], "conditions": "Ir(hfac)(CO)2 at 10 Pa for 2 s, then N2O at 100 Pa for 10 s, each followed by 5 s in vacuum.", "method": {"slab": "The slab was cut from the crystal at rev-vdW-DF2's lattice (a = 3.859 Å), and is 11.1 Å thick, with its lowest 67% of atoms held.", "dft": "Plane-wave PAW DFT in our DFT code. Each adsorbed fragment and each step was calculated alone on a slab about 11 to 14 Å wide. Learned potentials proposed poses and paths, and rev-vdW-DF2 gave the structures and the adsorbates' harmonic vibrations. r²SCAN+rVV10, optB88-vdW and RPBE are single points on those. optB88-vdW is close kin to rev-vdW-DF2, so their agreement shows little. RPBE has no dispersion, and can leave a molecule unbound on those structures, which acts as a false barrier to its landing, so its kinetics means little for bulky precursors.", "network": "The steps were listed by rule: the loss of each ligand, the scissions of small fragments, chosen transfers of H and of ligands, and the ways to volatile products. A step outside that list may be faster. A metal complex or silane that any of our cycles doses is taken only in the pose in which it lands, even where a step makes it on the face. Some have a form that is lower by 0.2 to about 2 eV, so such a step can be far too slow. A larger ligand breaks down only by the one or two routes that a rough search with the learned potential PET-MAD found easiest, and takes H in one order. That choice matters: for one Ru precursor, adding other cycles' carbon fragments cut the growth 7 to 600 times, and the precursor's own deposition thousands of times.", "rates": "Harmonic transition-state theory, on the adsorbates' own modes less a saddle's lowest, with those under 50 cm⁻¹ raised to that, and ideal gases with their full entropy. There's no tunnelling, and equivalent paths count once. Diffusion and a molecule's landing in its adsorbed state are assumed to have no barrier. An atom joins or leaves a solid, with no barrier, as a bare adatom. On a flat face a lone one usually lies well above the solid, so the last ligand may leave more easily at a real step or island. A metal atom can also do so with one of the face's O, as at a kink, and in a further run with one halogen. Either can give etching, which may or may not be real. Where DFT's layers of a compound film's own elements, or of Al or Zn, gather into islands, atoms also pass straight between those and the solids, which can speed etching as well as growth, though a step's values are a lone adatom's. Other atoms first have to leave theirs.", "simulation": "Our own mean-field rate equations, with 15 sites a nm² and nothing fitted to measurements, ran from the clean face for up to 100 cycles. Residues can go on building up for thousands, so even a growth that isn't marked as still changing may later fall, or stop. By-products never return, one with a metal, Si or B but no C or H leaves no faster than its vapour pressure in that functional allows (where it isn't also a reactant, and the calculated solids and 100 Pa of O2 can make it up; RPBE's is often many powers of ten above the others', and can give false etching), and the face keeps its structure. In a cycle, residues stay on top and block the face, and a solid that their chemical potentials favour is only noted. The precursor was also run by itself, on the steps that all its cycles on this face share, and once more with its metal's carbides, nitrides, oxides and phosphides free to grow and one atomic layer of the film within reach. Any carbon of its own can also become graphite, with no barrier, in a third such run, and in no other. In those three its own O, and its N except on a nitride, are crowded as its other fragments are. No other solid has a surface of its own, so the model can miss the growth of an oxide that ends a real window. The cycles ended sooner only where they repeated exactly, or were very slow to integrate. Any others are marked as still changing if their deposit varied by over 5% plus 0.005 atoms a nm² in the last 30, unless they swing. A swing's mean can depend on the time steps. Bare foreign adatoms that are under 1e-20 a site name no solid, unless the face also holds islands of them, or bare carbon chains.", "crowding": "A fragment's binding weakens as in DFT's layers of it, or of one with the same two or more atoms other than H, and steeply beyond the densest, which a small cell can make too sharp for a large ligand. Any other, and NH3, is raised by the layer's spreading pressure times its van der Waals footprint, and if it's volatile by at most its binding. Any attraction in DFT's layers is left out, unless single atoms gather into islands. A gas with a calculated vapour pressure counts as volatile above 1e-4 Pa, a sharp switch that can itself start or stop the growth. Only this cycle's own layers lend their curves, so another cycle on this face may crowd the same fragment differently. A molecule that may lie on top of the layer takes almost no room, so one that evaporates slowly can pile up past a layer. A metal complex's saddle is raised as its reactants are, and any other by the mean of its two sides. There are no hydrogen bonds between unlike species, so NH3 and H2O are hindered too much. In 5678 of our rev-vdW-DF2 calculations of a fragment or a saddle in a layer of another, made after this rule was chosen, the mean rise was 0.52 eV, and 0.80 eV by this rule, whose mean error was 0.50 eV (77% of the rises' mean size). 40% of those layers were of O, CO, Cl or F, and 75% on pure metals. A full layer can jam, since a step's products need their whole size in it, which can give a false lack of growth. Growth can be very sensitive to those sizes: making one residue 7% smaller cut one cycle's a hundredfold, and giving fragments that differ only in H their own sizes, in place of one, moved some onsets by over 200 K, in several functionals alike. The model also assumes that H crowds only H, that bare metal atoms crowd only each other, that a co-reactant's own O, N, halogen, Si, B, Al or Zn species crowd only each other (but for O beside a halide or oxide precursor), and that all the rest crowd each other. In DFT's layers those groups do crowd each other. The assumption stands in for a real layer's defects and for reactions on top of it, so the groups' amounts can add up to more than a real face holds. One further run has a single group. Where a layer was calculated in two cells, and its lone fragment binds more strongly in the wider one than in the narrower, that gain is left out, as is any smaller repulsion."}, "checks_against_measurements": ["This model missed our pass mark against published processes (70% of each outcome right, and temperatures within 50 K, better than guessing their median and 75% in order). So did an earlier version, whose cases guided its changes. It ran at its own doses, on flat faces, and is fitted to no case, but wasn't built blind to any. Growth counted, self-limited or not, at any temperature that the paper tried, unless one foreign solid stayed favoured. The figures are rev-vdW-DF2's. Its new cases are too few for a pass. Of 6 processes that grew the metal, it grew it in 3, but all of those are just old cases with one more dose. In 6 that grew an oxide or a nitride, it grew no metal, but nothing else either. For 7 precursors, its temperatures of decomposition were a mean 219 K from the published ones (42% of the absolute temperature; +162 K with its sign), or 120 K (23%; +40 K) if their carbon can become graphite, against 85 K for guessing their median. Many of the published ones are only upper bounds, and one is disputed. On the old cases, which are no test of the changes, it grew the metal in 19 of the 24 that did (RPBE in 4, and rev-vdW-DF2 in 2 if every adsorbate crowds every other), and wrongly in 3 of the 11 that didn't. It was off by 78 K (16%; +58 K) in 18 lowest reported temperatures of growth, against 47 K for guessing, and by 267 K (50%; +255 K) in 8 of decomposition, or 126 K (24%; +37 K) with graphite, against 86 K. Temperatures outside 50 to 650 °C count as those ends, and without graphite 9 of the 15 precursors didn't decompose below 650 °C. Most of the processes that grew the metal burn the ligands of Ru, Rh or Ir, and none confirms the model's growth from a chloride, or of a silicide or an aluminide.", "Against the tabulated enthalpies of 26 whole reactions of 12 precursors (halides, carbonyls and RuO₄), for each molecule of precursor, the mean absolute error was 1.57 eV (47% of the mean size) in rev-vdW-DF2, 1.59 (47%) in r²SCAN+rVV10, 1.94 (57%) in optB88-vdW and 1.76 (52%) in RPBE. Every one was too far uphill in every method, so the methods' spread doesn't show this error. VASP repeated three of them in all but RPBE, and was a further 0.05 to 0.36 eV uphill (2% to 13% of the error). In rev-vdW-DF2, 93 differences between them of over 0.3 eV (5.1 on average) were 15% off, and 95% had the right sign. So rev-vdW-DF2 missed our pass mark (0.5 eV and 15%). For 3 that burn two precursors' ligands, the mean absolute error was 5.53 eV (8.9% of the mean size) in rev-vdW-DF2, 4.46 (7.1%) in r²SCAN+rVV10, 5.67 (9.1%) in optB88-vdW and 4.88 (7.8%) in RPBE. So rev-vdW-DF2 missed our pass mark (the same).", "Against 15 barriers of small molecules on Ru, Rh, Ir and NiAl, derived from measurements (three are those of functionals that match molecular beams, one of them RPBE), the mean absolute error was 0.41 eV (46% of the mean size) in rev-vdW-DF2, 0.50 (55%) in r²SCAN+rVV10, 0.35 (39%) in optB88-vdW and 0.16 (18%) in RPBE. On average rev-vdW-DF2 put the 7 from the gas 0.56 eV (77%) too low, the 5 splittings on the surface 0.29 eV (31%) too low and the 3 recombinations 0.28 eV (22%) too high. In rev-vdW-DF2, 29 differences between them of over 0.2 eV (0.87 on average) were 58% off, and 86% had the right sign. So rev-vdW-DF2 missed our pass mark (0.2 eV and 25%, with differences under 50% off and 85% right in sign). RPBE met it. Trends between faces are barely tested. No measured case had a halogen, a precursor or a large ligand, or was on Mo or a silicide.", "Against 9 binding energies of H, O and small molecules on Ru, Rh and Ir, derived from measurements, the mean absolute error was 0.33 eV (29% of the mean size) in rev-vdW-DF2, 0.49 (43%) in r²SCAN+rVV10, 0.33 (29%) in optB88-vdW and 0.29 (25%) in RPBE. In rev-vdW-DF2, all of them were too strong. RPBE's error is mostly that of NH₃ and two alkanes, which it binds too weakly or not at all. In rev-vdW-DF2, 7 differences between them of over 0.2 eV (0.61 on average) were 25% off, and 100% had the right sign. So rev-vdW-DF2 missed our pass mark (0.2 eV and 25%, with differences under 50% off and 85% right in sign). Trends between faces are barely tested. No measured case had a halogen, a precursor or a large ligand, or was on Mo or a compound."], "this_network": {"fragments": 85, "steps": {"with a saddle": 142, "with an estimated top": 4, "dropped, since a fragment of theirs falls apart by itself": 1, "left out for want of a value": 1}, "layers": 18, "left_out": ["CH3CH* + O* → CH3C* + OH*"]}, "how_steps_are_given": "Each functional's list is the reaction energy and the barrier (electronic, in eV), and log10 of the rate constant per second at 200, 300 and 400 °C. All are for the bare face, and count from reactants that lie apart, so crowding changes them. A rate is the constant times each reactant's coverage, and a landing's is for one site at its dose's pressure. The bonds and the prefactor are rev-vdW-DF2's, and the prefactor goes with the electronic barrier at 300 °C. The lists of fastest steps rank only scissions, chosen transfers and desorption, and not additions or most other reverse steps, which may be faster.", "cycle": {"simulation": "rev-vdW-DF2's at 325 °C", "outcome": "self-limited growth", "its last cycle's balance for each Ir atom, to two figures, without traces but with side reactions, which an endless supply of gas can make huge": "1.1 Ir(hfac)(CO)2(g) + 7.9 N2O(g) → Ir(s) + 0.052 IrO3(g) + 0.054 CF3CHO(g) + 2.7 CF2O(g) + 4.2 CO2(g) + 0.36 CO(g) + 0.13 H2(g) + 7.9 N2(g) + 0.2 O2(g) + 0.71 HF(g)", "route": "One closed route along that cycle's net flows, for one unit of Ir. Others run beside it, so its net reaction needn't be the balance.", "net": {"reaction": "Ir(hfac)(CO)2(g) + 15/2 N2O(g) → Ir(s) + 5/2 CF2O(g) + 9/2 CO2(g) + 15/2 N2(g) + HF(g)", "electronic energy, and free energy at 200, 300 and 400 °C with each gas at 1 bar, in eV": {"rev-vdW-DF2": [-18.61, -24.11, -25.16, -26.22], "r²SCAN+rVV10": [-19.29, -24.79, -25.84, -26.9], "optB88-vdW": [-19.09, -24.6, -25.64, -26.7], "RPBE": [-19.68, -25.19, -26.23, -27.29]}, "agreement": "The functionals agree on the sign at 300 °C, where they differ by up to 1.07 eV, or 4% of its mean size.", "by_other_methods": {"about": "Enthalpy at 298 K, partly from measurement. The gases and the solid's free atoms are in each method, in Gaussians, with rev-vdW-DF2's vibrations. The atoms condense by their elements' measured enthalpies of sublimation (CRC Handbook, 2000), and a compound forms from its elements in rev-vdW-DF2. It has no spin–orbit coupling, whose lowering of a heavy atom would put deposition further downhill. No rate or simulation uses it. Against the tabulated enthalpies of 12 reductions of gaseous halides and oxides by H₂, the mean absolute error was 0.46 eV (20% of the mean size) in ωB97M-V, 0.55 (23%) in ωB97M(2) and 0.35 (15%) in CCSD(T). So ωB97M-V missed our pass mark (0.5 eV and 15%). On the 26 reactions by which the slabs' methods were checked, the mean absolute error was 0.72 eV (21% of the mean size) in ωB97M-V, 0.85 (25%) in ωB97M(2) and 0.32 (9.4%) in CCSD(T). On the 3 that burn ligands, the mean absolute error was 1.68 eV (2.7% of the mean size) in ωB97M-V, 1.68 (2.7%) in ωB97M(2) and 0.32 (2.1%) in CCSD(T) (on the 1 that gave a value). No scored case had Rh or Ir.", "enthalpy_at_25_°C_eV": {"CCSD(T)": -23.8, "ωB97M-V": -24.08, "ωB97M(2)": -23.17}}}, "doses": [{"dose": "Ir(hfac)(CO)2", "sum": "Ir(hfac)(CO)2(g) + F* + 3 O* → Ir(s) + CC(CF3)O* + CF3C(O)O* + 2 CO2(g) + HF(g)", "steps": [{"step": "Ir(hfac)(CO)2(g) → Ir(hfac)(CO)2*", "rev-vdW-DF2": [-2.85, 0.0, 3.6, 3.5, 3.5], "r²SCAN+rVV10": [-3.62, 0.0, 3.6, 3.5, 3.5], "optB88-vdW": [-2.84, 0.0, 3.6, 3.5, 3.5], "RPBE": [-0.07, 0.0, -2.3, -2.4, -2.4]}, {"step": "Ir(hfac)(CO)2* → Ir(hfac)(CO)* + CO*", "rev-vdW-DF2": [-0.17, 0.32, 9.6, 10.3, 10.7], "r²SCAN+rVV10": [-0.23, 0.28, 10.1, 10.6, 11.0], "optB88-vdW": [-0.2, 0.3, 9.8, 10.4, 10.8], "RPBE": [-0.38, 0.22, 10.6, 11.1, 11.4], "bonds_at_the_saddle": "Ir–C 2.92 Å", "log10_prefactor": 13.1}, {"step": "Ir(hfac)(CO)* → Ir(hfac)* + CO*", "rev-vdW-DF2": [-0.08, 0.44, 8.3, 9.2, 9.9], "r²SCAN+rVV10": [0.15, 0.65, 6.2, 7.4, 8.3], "optB88-vdW": [-0.07, 0.43, 8.5, 9.4, 10.0], "RPBE": [-1.31, 0.0, 13.0, 13.1, 13.1], "bonds_at_the_saddle": "Ir–C 2.72 Å", "log10_prefactor": 13.1}, {"step": "Ir(hfac)* + O* → IrO(hfac)*", "rev-vdW-DF2": [0.03, 0.71, 5.3, 6.7, 7.6], "r²SCAN+rVV10": [-0.26, 0.77, 4.7, 6.1, 7.1], "optB88-vdW": [0.08, 0.7, 5.4, 6.7, 7.6], "RPBE": [1.52, 1.52, -4.3, -1.5, 0.5], "bonds_at_the_saddle": "Ir–O 2.47 Å", "log10_prefactor": 12.9}, {"step": "IrO(hfac)* → IrO* + hfac*", "rev-vdW-DF2": [-0.57, 0.5, 8.9, 9.8, 10.5], "r²SCAN+rVV10": [-0.58, 0.67, 7.0, 8.3, 9.2], "optB88-vdW": [-0.52, 0.44, 9.4, 10.3, 10.9], "RPBE": [-0.91, 0.0, 13.0, 13.1, 13.1], "bonds_at_the_saddle": "Ir–O 2.25 Å", "log10_prefactor": 14.2}, {"step": "hfac* → CHC(CF3)O* + CF3CO*", "rev-vdW-DF2": [-0.39, 0.44, 8.8, 9.6, 10.2], "r²SCAN+rVV10": [-0.33, 0.55, 7.6, 8.6, 9.3], "optB88-vdW": [-0.39, 0.38, 9.4, 10.1, 10.6], "RPBE": [-1.02, 0.1, 12.4, 12.6, 12.7], "bonds_at_the_saddle": "C–C 2.14 Å", "log10_prefactor": 13.5}, {"step": "CHC(CF3)O* → CC(CF3)O* + H*", "rev-vdW-DF2": [0.11, 0.6, 8.2, 9.1, 9.7], "r²SCAN+rVV10": [-0.02, 0.49, 9.4, 10.1, 10.5], "optB88-vdW": [0.19, 0.71, 7.1, 8.2, 8.9], "RPBE": [0.34, 0.85, 5.6, 6.9, 7.9], "bonds_at_the_saddle": "C–H 1.54 Å", "log10_prefactor": 14.4}, {"step": "IrO* → Ir(s) + O*, as at a kink, with no saddle by assumption", "reaction_energy_eV": {"rev-vdW-DF2": -0.83, "r²SCAN+rVV10": -0.92, "optB88-vdW": -0.75, "RPBE": -0.41}}, {"step": "CF3CO* + O* → CF3C(O)O*", "rev-vdW-DF2": [-0.32, 0.9, 3.4, 5.0, 6.2], "r²SCAN+rVV10": [-0.3, 1.0, 2.4, 4.2, 5.5], "optB88-vdW": [-0.33, 0.9, 3.5, 5.1, 6.3], "RPBE": [-0.57, 1.02, 2.1, 4.0, 5.3], "bonds_at_the_saddle": "C–O 1.92 Å", "log10_prefactor": 13.0}, {"step": "CO* + O* → CO2*", "times": "2", "rev-vdW-DF2": [0.8, 1.28, -0.9, 1.5, 3.2], "r²SCAN+rVV10": [0.99, 1.42, -2.3, 0.4, 2.2], "optB88-vdW": [0.75, 1.3, -1.0, 1.4, 3.0], "RPBE": [0.36, 1.35, -1.5, 1.0, 2.7], "bonds_at_the_saddle": "O–C 1.76 Å", "log10_prefactor": 12.8}, {"step": "CO2* → CO2(g)", "times": "2", "rev-vdW-DF2": [0.17, 0.17, 12.3, 12.5, 12.6], "r²SCAN+rVV10": [0.26, 0.26, 11.4, 11.7, 11.9], "optB88-vdW": [0.22, 0.22, 11.8, 12.0, 12.2], "RPBE": [-0.1, 0.0, 13.0, 13.1, 13.1], "log10_prefactor": 14.0}, {"step": "F* + H* → HF*", "rev-vdW-DF2": [0.08, 0.58, 7.2, 8.2, 8.9], "r²SCAN+rVV10": [0.24, 0.68, 6.2, 7.3, 8.1], "optB88-vdW": [0.11, 0.63, 6.7, 7.8, 8.5], "RPBE": [-0.15, 0.62, 6.9, 7.9, 8.6], "bonds_at_the_saddle": "F–H 1.31 Å", "log10_prefactor": 13.3}, {"step": "HF* → HF(g)", "rev-vdW-DF2": [0.17, 0.17, 11.9, 12.1, 12.2], "r²SCAN+rVV10": [0.22, 0.22, 11.3, 11.6, 11.7], "optB88-vdW": [0.19, 0.19, 11.7, 11.9, 12.0], "RPBE": [0.03, 0.03, 13.0, 13.1, 13.1], "log10_prefactor": 13.5}]}, {"dose": "N2O", "sum": "CC(CF3)O* + CF3C(O)O* + 15/2 N2O(g) → 5/2 CF2O(g) + 5/2 CO2(g) + 15/2 N2(g) + F* + 3 O*", "steps": [{"step": "CC(CF3)O* → CF3CO* + C*", "rev-vdW-DF2": [-0.12, 0.64, 6.4, 7.6, 8.4], "r²SCAN+rVV10": [-0.22, 0.62, 6.6, 7.8, 8.6], "optB88-vdW": [-0.13, 0.65, 6.3, 7.5, 8.4], "RPBE": [-0.18, 0.63, 6.5, 7.7, 8.5], "bonds_at_the_saddle": "C–C 2.04 Å", "log10_prefactor": 13.3}, {"step": "N2O(g) → N2O*", "times": "15/2", "rev-vdW-DF2": [-0.56, 0.0, 5.1, 5.0, 5.0], "r²SCAN+rVV10": [-0.74, 0.0, 5.1, 5.0, 5.0], "optB88-vdW": [-0.59, 0.0, 5.1, 5.0, 5.0], "RPBE": [0.26, 0.26, -1.1, -0.5, -0.1]}, {"step": "N2O* → N2* + O*", "times": "15/2", "rev-vdW-DF2": [-2.32, 0.03, 12.9, 12.9, 12.9], "r²SCAN+rVV10": [-2.5, 0.05, 12.7, 12.8, 12.8], "optB88-vdW": [-2.36, 0.02, 13.0, 13.0, 13.1], "RPBE": [-2.34, 0.04, 12.8, 12.9, 12.9], "bonds_at_the_saddle": "N–O 1.50 Å", "log10_prefactor": 13.2}, {"step": "CF3CO* + O* → CF3C(O)O*", "values": "as above"}, {"step": "CF3C(O)O* → CF2C(O)O* + F*", "times": "2", "rev-vdW-DF2": [0.48, 1.44, -1.9, 0.7, 2.5], "r²SCAN+rVV10": [0.33, 1.49, -2.6, 0.2, 2.1], "optB88-vdW": [0.45, 1.39, -1.5, 1.0, 2.8], "RPBE": [0.95, 1.77, -5.6, -2.3, 0.0], "bonds_at_the_saddle": "C–F 2.08 Å", "log10_prefactor": 13.3}, {"step": "CF2C(O)O* → CFC(O)O* + F*", "times": "2", "rev-vdW-DF2": [-0.05, 0.46, 8.4, 9.3, 9.9], "r²SCAN+rVV10": [0.06, 0.58, 7.2, 8.3, 9.0], "optB88-vdW": [-0.09, 0.4, 9.0, 9.8, 10.3], "RPBE": [-0.25, 0.31, 10.1, 10.6, 11.0], "bonds_at_the_saddle": "C–F 1.74 Å", "log10_prefactor": 13.3}, {"step": "CFC(O)O* → CC(O)O* + F*", "times": "2", "rev-vdW-DF2": [-0.03, 0.57, 7.4, 8.4, 9.1], "r²SCAN+rVV10": [-0.07, 0.58, 7.2, 8.3, 9.0], "optB88-vdW": [-0.02, 0.55, 7.5, 8.5, 9.2], "RPBE": [-0.08, 0.59, 7.1, 8.2, 8.9], "bonds_at_the_saddle": "C–F 1.97 Å", "log10_prefactor": 13.4}, {"step": "CC(O)O* → CO2* + C*", "times": "2", "rev-vdW-DF2": [-0.21, 0.53, 8.1, 9.1, 9.8], "r²SCAN+rVV10": [-0.23, 0.52, 8.2, 9.2, 9.8], "optB88-vdW": [-0.26, 0.51, 8.3, 9.2, 9.9], "RPBE": [-0.51, 0.56, 7.8, 8.9, 9.6], "bonds_at_the_saddle": "C–C 2.01 Å", "log10_prefactor": 13.8}, {"step": "N2* → N2(g)", "times": "15/2", "rev-vdW-DF2": [0.62, 0.62, 9.5, 10.5, 11.2], "r²SCAN+rVV10": [0.77, 0.77, 8.0, 9.3, 10.1], "optB88-vdW": [0.6, 0.6, 9.8, 10.8, 11.4], "RPBE": [0.18, 0.18, 13.0, 13.1, 13.1], "log10_prefactor": 16.0}, {"step": "C* + F* → CF*", "times": "5/2", "rev-vdW-DF2": [-0.6, 0.97, 2.4, 4.2, 5.5], "r²SCAN+rVV10": [-0.49, 1.09, 1.1, 3.1, 4.6], "optB88-vdW": [-0.56, 0.99, 2.1, 4.0, 5.3], "RPBE": [-0.67, 0.98, 2.3, 4.1, 5.4], "bonds_at_the_saddle": "C–F 1.87 Å", "log10_prefactor": 12.7}, {"step": "CF* + F* → CF2*", "times": "5/2", "rev-vdW-DF2": [0.57, 0.91, 2.9, 4.6, 5.7], "r²SCAN+rVV10": [0.62, 0.94, 2.5, 4.3, 5.5], "optB88-vdW": [0.56, 0.89, 3.0, 4.7, 5.9], "RPBE": [0.56, 0.95, 2.4, 4.2, 5.4], "bonds_at_the_saddle": "F–C 1.81 Å", "log10_prefactor": 12.5}, {"step": "CF2* + O* → CF2O*", "times": "5/2", "rev-vdW-DF2": [-0.01, 0.77, 4.7, 6.2, 7.2], "r²SCAN+rVV10": [-0.03, 0.82, 4.2, 5.7, 6.8], "optB88-vdW": [-0.02, 0.75, 4.9, 6.3, 7.3], "RPBE": [-0.03, 0.73, 5.1, 6.5, 7.5], "bonds_at_the_saddle": "O–C 2.07 Å", "log10_prefactor": 13.0}, {"step": "CF2O* → CF2O(g)", "times": "5/2", "rev-vdW-DF2": [0.48, 0.48, 12.8, 13.1, 13.1], "r²SCAN+rVV10": [0.77, 0.77, 9.6, 11.0, 11.9], "optB88-vdW": [0.49, 0.49, 12.6, 13.1, 13.1], "RPBE": [-0.44, 0.0, 13.0, 13.1, 13.1], "log10_prefactor": 17.3}, {"step": "C* + O* → CO*", "times": "1/2", "rev-vdW-DF2": [-1.25, 1.87, -6.5, -3.0, -0.6], "r²SCAN+rVV10": [-1.18, 2.06, -8.5, -4.7, -2.0], "optB88-vdW": [-1.36, 1.87, -6.5, -3.0, -0.6], "RPBE": [-1.66, 1.83, -6.0, -2.6, -0.3], "bonds_at_the_saddle": "C–O 1.82 Å", "log10_prefactor": 13.4}, {"step": "CO* + O* → CO2*", "times": "1/2", "values": "as above"}, {"step": "CO2* → CO2(g)", "times": "5/2", "values": "as above"}]}]}, "competing_reactions": {"fastest_steps_of_each_reactant_and_ligand": {"Ir(hfac)(CO)2*": [{"step": "Ir(hfac)(CO)2* → Ir(hfac)(CO)* + CO*", "values": "as above"}, {"step": "Ir(hfac)(CO)2* → Ir(CO)2* + hfac*", "note": "Its top is the highest of several saddles.", "rev-vdW-DF2": [0.14, 0.85, 4.2, 5.8, 6.9], "r²SCAN+rVV10": [0.12, 0.81, 4.6, 6.1, 7.2], "optB88-vdW": [0.18, 0.87, 3.9, 5.6, 6.7], "RPBE": [-0.08, 0.88, 3.9, 5.5, 6.7], "bonds_at_the_saddle": "Ir–O 2.31 Å", "log10_prefactor": 13.3}, {"step": "Ir(hfac)(CO)2* → Ir(CF3C(O)CC(CF3)O)(CO)2* + H*", "rev-vdW-DF2": [-0.1, 1.06, 3.5, 5.3, 6.6], "r²SCAN+rVV10": [-0.16, 1.05, 3.7, 5.4, 6.7], "optB88-vdW": [0.01, 1.18, 2.2, 4.2, 5.6], "RPBE": [-0.15, 1.0, 4.1, 5.8, 7.0], "bonds_at_the_saddle": "C–H 1.47 Å", "log10_prefactor": 14.6}, {"step": "Ir(hfac)(CO)2* → Ir(hfac)(CO)2(g)", "rev-vdW-DF2": [2.85, 2.85, -10.7, -5.4, -1.8], "r²SCAN+rVV10": [3.62, 3.62, -18.9, -12.2, -7.5], "optB88-vdW": [2.84, 2.84, -10.7, -5.4, -1.7], "RPBE": [0.07, 0.07, 13.0, 13.1, 13.1], "log10_prefactor": 19.6}], "N2O*": [{"step": "N2O* → N2* + O*", "values": "as above"}, {"step": "N2O* → N2O(g)", "rev-vdW-DF2": [0.56, 0.56, 10.4, 11.4, 12.1], "r²SCAN+rVV10": [0.74, 0.74, 8.5, 9.8, 10.7], "optB88-vdW": [0.59, 0.59, 10.2, 11.2, 11.9], "RPBE": [-0.26, 0.0, 13.0, 13.1, 13.1], "log10_prefactor": 16.4}, {"step": "N2O* → NO* + N*", "rev-vdW-DF2": [-1.36, 0.31, 9.9, 10.4, 10.8], "r²SCAN+rVV10": [-1.42, 0.38, 9.1, 9.8, 10.3], "optB88-vdW": [-1.24, 0.37, 9.2, 9.9, 10.4], "RPBE": [-1.17, 0.33, 9.7, 10.3, 10.7], "bonds_at_the_saddle": "N–N 1.82 Å", "log10_prefactor": 13.2}], "CO*": [{"step": "CO* → CO(g)", "rev-vdW-DF2": [2.18, 2.18, -6.5, -2.7, 0.0], "r²SCAN+rVV10": [2.43, 2.43, -9.2, -4.8, -1.8], "optB88-vdW": [2.13, 2.13, -6.0, -2.3, 0.4], "RPBE": [1.8, 1.8, -2.5, 0.7, 2.9], "log10_prefactor": 16.5}, {"step": "CO* → C* + O*", "rev-vdW-DF2": [1.25, 3.12, -20.5, -14.8, -10.8], "r²SCAN+rVV10": [1.18, 3.24, -21.8, -15.9, -11.8], "optB88-vdW": [1.36, 3.23, -21.7, -15.8, -11.7], "RPBE": [1.66, 3.49, -24.5, -18.1, -13.6], "bonds_at_the_saddle": "C–O 1.82 Å", "log10_prefactor": 12.6}], "hfac*": [{"step": "hfac* → CHC(CF3)O* + CF3CO*", "values": "as above"}, {"step": "hfac* → CF3C(O)CC(CF3)O* + H*", "rev-vdW-DF2": [-0.09, 0.68, 7.6, 8.6, 9.4], "r²SCAN+rVV10": [-0.07, 0.7, 7.4, 8.5, 9.3], "optB88-vdW": [-0.1, 0.78, 6.6, 7.8, 8.6], "RPBE": [-0.44, 0.65, 7.9, 8.9, 9.6], "bonds_at_the_saddle": "C–H 1.54 Å", "log10_prefactor": 14.6}, {"step": "hfac* + O* → CF3C(O)CC(CF3)O* + OH*", "rev-vdW-DF2": [0.17, 1.19, 2.0, 4.1, 5.5], "r²SCAN+rVV10": [0.23, 1.37, 0.1, 2.5, 4.2], "optB88-vdW": [0.16, 1.16, 2.3, 4.3, 5.7], "RPBE": [-0.24, 0.74, 6.8, 8.0, 8.9], "bonds_at_the_saddle": "C–H 1.29 Å, H–O 1.36 Å", "log10_prefactor": 14.5}]}, "the_precursor_alone": {"about": "One dose and purge of the precursor on the clean face at 400 °C, in rev-vdW-DF2's simulation.", "gases_given_off_less_taken_up_per_nm2": {"CO(g)": 6.2, "Ir(hfac)(CO)2(g)": -3.1, "CF3CHO(g)": 2.1, "H2(g)": 0.48, "CO2(g)": 0.32, "HF(g)": 0.11, "O2(g)": 0.1}, "left_on_each_nm2": {"CF*": 4.5, "CF3C(O)CC(CF3)O*": 1.1, "O*": 0.77, "CC(CF3)O*": 0.41, "CF3CO*": 0.15}, "one_of_its_routes": "Ir(hfac)(CO)2(g) → Ir(s) + CF3C(O)CC(CF3)O* + 2 CO(g) + 1/2 H2(g)", "steps": [{"step": "Ir(hfac)(CO)2(g) → Ir(hfac)(CO)2*", "values": "as above"}, {"step": "Ir(hfac)(CO)2* → Ir(hfac)(CO)* + CO*", "values": "as above"}, {"step": "Ir(hfac)(CO)* → Ir(CO)* + hfac*", "note": "Its top is the highest of several saddles.", "rev-vdW-DF2": [0.27, 0.68, 5.7, 6.9, 7.8], "r²SCAN+rVV10": [0.24, 0.67, 5.9, 7.1, 7.9], "optB88-vdW": [0.35, 0.74, 5.1, 6.4, 7.4], "RPBE": [0.34, 0.74, 5.1, 6.4, 7.4], "bonds_at_the_saddle": "Ir–O 3.19 Å", "log10_prefactor": 13.0}, {"step": "hfac* → CF3C(O)CC(CF3)O* + H*", "values": "as above"}, {"step": "Ir(CO)* → Ir* + CO*", "rev-vdW-DF2": [0.11, 0.48, 7.4, 8.2, 8.8], "r²SCAN+rVV10": [0.08, 0.45, 7.6, 8.4, 9.0], "optB88-vdW": [0.12, 0.52, 6.9, 7.9, 8.5], "RPBE": [0.26, 0.73, 4.7, 6.0, 7.0], "bonds_at_the_saddle": "Ir–C 2.27 Å", "log10_prefactor": 12.4}, {"step": "CO* → CO(g)", "times": "2", "values": "as above"}, {"step": "2 H* → H2*", "times": "1/2", "rev-vdW-DF2": [0.96, 1.01, 4.0, 6.0, 7.3], "r²SCAN+rVV10": [1.18, 1.19, 2.2, 4.4, 6.0], "optB88-vdW": [0.88, 0.95, 4.7, 6.5, 7.8], "RPBE": [0.77, 0.93, 4.9, 6.7, 7.9], "bonds_at_the_saddle": "H–H 0.76 Å", "log10_prefactor": 14.9}, {"step": "H2* → H2(g)", "times": "1/2", "rev-vdW-DF2": [0.05, 0.05, 11.1, 11.0, 11.0], "r²SCAN+rVV10": [0.06, 0.06, 11.0, 10.9, 10.9], "optB88-vdW": [0.06, 0.06, 11.0, 10.9, 10.9], "RPBE": [-0.02, 0.0, 11.8, 11.6, 11.5], "log10_prefactor": 11.4}, {"step": "Ir* → Ir(s)", "reaction_energy_eV": {"rev-vdW-DF2": -1.83, "r²SCAN+rVV10": -1.93, "optB88-vdW": -1.73, "RPBE": -1.72}}]}, "by_thermodynamics": {"about": "Each reactant's most favourable overall reaction by itself or with the film, whatever its rate, among the calculated solids and this network's gases, by rev-vdW-DF2's free energy at 300 °C.", "Ir(hfac)(CO)2": {"reaction": "Ir(hfac)(CO)2(g) → Ir(s) + 15/4 C(s) + 5/4 CF4(g) + 2 CO2(g) + HF(g)", "electronic energy, and free energy at 200, 300 and 400 °C with each gas at 1 bar, in eV": {"rev-vdW-DF2": [-3.37, -5.46, -5.87, -6.27], "r²SCAN+rVV10": [-3.36, -5.46, -5.87, -6.27], "optB88-vdW": [-3.18, -5.28, -5.68, -6.08], "RPBE": [-3.02, -5.12, -5.53, -5.93]}, "agreement": "The functionals agree on the sign at 300 °C, where they differ by up to 0.34 eV, or 6% of its mean size."}, "N2O": {"reaction": "1/2 Ir(s) + N2O(g) → 1/2 IrO2(s) + N2(g)", "electronic energy, and free energy at 200, 300 and 400 °C with each gas at 1 bar, in eV": {"rev-vdW-DF2": [-1.68, -1.61, -1.59, -1.57], "r²SCAN+rVV10": [-1.9, -1.83, -1.81, -1.79], "optB88-vdW": [-1.89, -1.82, -1.8, -1.78], "RPBE": [-1.3, -1.23, -1.21, -1.19]}, "agreement": "The functionals agree on the sign at 300 °C, where they differ by up to 0.60 eV, or 37% of its mean size."}}, "decomposition_in_the_gas": {"method": "Single points in Gaussian bases in our DFT code, on PBE0-D3(BJ) structures, for the single steps that a search with the learned potential OrbMol-v2 found likeliest. Saddles have transition-state theory's rates, and bonds that break without one a ceiling, from rejoining at every collision. The rates are for 10 Pa of the vapour in 100 Pa of N2, and are forward ones alone, so less is lost where the products rejoin. Surfaces, chains and routes of several steps aren't counted, and can be far faster. Against 5 measured rates of silanes' and aluminium alkyls' eliminations at high pressure, the rates were off by a mean factor of 18.1 in ωB97M-V, 19.8 in PBE0-D3(BJ) and 86.0 in r²SCAN-D4. As free-energy barriers, in ωB97M-V, 8 differences between them of over 0.2 eV (0.68 on average) were 29% off, and 100% had the right sign. So ωB97M-V missed our pass mark (tenfold, with differences under 50% off and 85% right in sign). No transition metal's rate was checked, nor the slowing at low pressure. These rates aren't in the simulation.", "Ir(hfac)(CO)2": {"fastest_at_400_°C": "Ir(hfac)(CO)2 → Ir(hfac)(CO) + CO", "log10 of a ceiling on the calculated channels' forward rate per second at 200, 300 and 400 °C": {"ωB97M-V": [-11.9, -6.6, -2.9], "PBE0-D3(BJ)": [-14.6, -9.0, -4.9], "r²SCAN-D4": [-12.3, -7.7, -4.5], "ωB97M(2)": [-13.8, -8.2, -4.3], "CCSD(T)": [-13.0, -7.5, -3.6]}}, "N2O": {"fastest_at_400_°C": "N2O → N2 + O", "doubts": ["Some of these results are doubtful; see the notes after them."], "log10 of a ceiling on the calculated channels' forward rate per second at 200, 300 and 400 °C": {"ωB97M-V": [-8.2, -5.2, -3.2], "PBE0-D3(BJ)": [-12.3, -8.5, -5.9], "r²SCAN-D4": [-14.2, -10.2, -7.3], "ωB97M(2)": [-8.5, -5.5, -3.4], "CCSD(T)": [-7.4, -4.6, -2.6]}, "notes_on_the_results": {"doubts": ["The fastest channel, N2O → N2 + O, needs a change of spin, so its real rate may be lower by many powers of ten."]}}}}, "simulated_growth": {"about": "Simulated every 25 °C. Growth is the metal's atoms a nm² in the last cycle, and counts from 0.15. It's unlimited, as in chemical vapour deposition, if it's over 30 or if a dose of the precursor by itself still deposits over a quarter as much after 200 to 1,900 s of it, on the shared steps, which lack any traps or routes that this cycle's add. That deposit may then still be changing, by tenfold or more. What one reactant deposits otherwise is named at about that share, and etching is a net loss of the metal. Such rates assume an endless supply of gas. Self-limited growth needn't be saturated, since the cycle may clear the residues that stop a reactant by itself. A window is where growth is self-limited, the metal's share of the deposit is within 9 at.% of the film's, the precursor doesn't go on depositing with its residues, and no foreign solid is named. One is named only if it's favoured at the end of every dose (in unlimited growth, of the precursor's), among the elements and the incomplete set of compounds, nearly all binary, that were calculated. The face also has to hold over one atom a nm² of each of its foreign elements, even if only in whole ligands, so a solid may be favoured within a window too. Of several, the one that gains most for each of its atoms is named, though another may be more stable. Where the cycles swing, and no solid passes that test in all of them, one that passes it in over half of them is named. All four functionals put every checked deposition from a halide, a carbonyl or RuO4 too far uphill, by about half of its enthalpy's mean size, so a lack of growth, or etching, may be false even where they agree.", "doubt": "The precursor's carbon has no sink in the model's main runs, so any that stays shuts the face, and limits the growth by assumption. A lack of deposition by the precursor alone, or a window's upper end, is therefore no sign that it's stable. In the other limit, if its carbon can also become graphite with no barrier, which may be too easy, the precursor alone still stops up to 650 °C in rev-vdW-DF2. Other residues, or fragments that don't reach bare C, can still shut the face, so that is no sign of stability either. IrO3 leaves as fast as its vapour pressure in the model allows at 325 to 400 °C in rev-vdW-DF2; 500 to 625 °C in r²SCAN+rVV10; 325 to 475 °C in optB88-vdW. That rate is an upper bound, and the pressure can be several powers of ten off, so any etching, onset or end of growth there is unsure. Up to 400 °C the film is etched as IrO3 in only some functionals (350 to 400 °C in RPBE), so that may be their error. At 350 °C that gas's vapour pressure is about 1e-5 Pa in rev-vdW-DF2, 1e-10 Pa in r²SCAN+rVV10, 1e-6 Pa in optB88-vdW and 1e6 Pa in RPBE.", "rev-vdW-DF2": {"outcomes": {"50 to 200 °C": "no growth of Ir, with solid C favoured", "225 °C": "self-limited growth, with solid C favoured", "250 to 400 °C": "self-limited growth", "425 to 650 °C": "etching"}, "°C": [100, 150, 200, 250, 300, 350, 400], "Ir in a cycle": [0, 0, 0.087, 2.1, 2.2, 2.0, 0.91], "Ir from the precursor alone, with no sink for its carbon": [0, 0.011, 0, 0, 0, 0, 0], "Ir from the precursor alone, if its residues can form solids, and its carbon graphite, with no barrier": [0, 0.013, 0, 0, 0, 0, 0], "C left in broken ligands by its first dose": [6.0, 6.3, 6.9, 11, 12, 12, 11], "at_200_°C_where_the_cycles_give_no_growth": {"left_on_each_nm2": {"O*": 8.2, "CF3C(O)O*": 5.1, "F*": 0.15}, "most_limiting_step": "CF3C(O)O* → CF2C(O)O* + F*, in the dose and purge of N2O. Its barrier on the bare face is 1.44 eV. Made ten times faster both ways, it raises the growth a few cycles later from 0.087 to 1, the most of 25 tried that pile up no residue. Over the last 20 of 200 more cycles the mean growth is 1.1 with that haste, and 0.087 without."}}, "r²SCAN+rVV10": {"outcomes": {"50 to 225 °C": "no growth of Ir, with solid C favoured", "250 to 575 °C": "self-limited growth", "600 to 650 °C": "etching"}, "°C": [100, 150, 200, 250, 300, 350, 400], "Ir in a cycle": [0, 0, 0, 0.49, 2.2, 2.2, 2.4], "Ir from the precursor alone, with no sink for its carbon": [0, 0, 0, 0, 0, 0, 0], "Ir from the precursor alone, if its residues can form solids, and its carbon graphite, with no barrier": [0, 0, 0.0057, 0, 0, 0, 0], "where_the_layer_swings_from_cycle_to_cycle_so_that_the_last_ones'_mean_is_given": "350 to 375 °C", "C left in broken ligands by its first dose": [6.8, 6.3, 6.6, 8.8, 12, 12, 12], "at_225_°C_where_the_cycles_give_no_growth": {"left_on_each_nm2": {"O*": 11, "CF3C(O)O*": 5.4}, "most_limiting_step": "CF3C(O)O* → CF2C(O)O* + F*, in the dose and purge of N2O. Its barrier on the bare face is 1.49 eV. Made ten times faster both ways, it raises the growth a few cycles later from 0.00011 to 0.0018, the most of 1 tried that pile up no residue. Over the last 20 of 200 more cycles the mean growth is 0.0018 with that haste, and 0.00011 without."}}, "optB88-vdW": {"outcomes": {"50 to 175 °C": "no growth of Ir, with solid C favoured", "200 to 225 °C": "self-limited growth, with solid C favoured", "250 to 400 °C": "self-limited growth", "425 to 650 °C": "etching"}, "°C": [100, 150, 200, 250, 300, 350, 400], "Ir in a cycle": [0, 0, 0.28, 2.2, 2.5, 2.8, 2.0], "Ir from the precursor alone, with no sink for its carbon": [0, 0.016, 0, 0, 0, 0, 0], "Ir from the precursor alone, if its residues can form solids, and its carbon graphite, with no barrier": [0, 0.018, 0, 0, 0, 0, 0], "C left in broken ligands by its first dose": [6.4, 6.5, 7.6, 12, 13, 13, 12], "at_175_°C_where_the_cycles_give_no_growth": {"left_on_each_nm2": {"O*": 9.6, "CF3C(O)O*": 5.4}, "most_limiting_step": "CF3C(O)O* → CF2C(O)O* + F*, in the dose and purge of N2O. Its barrier on the bare face is 1.39 eV. Made ten times faster both ways, it raises the growth a few cycles later from -0.00028 to 0.0012, the most of 29 tried that pile up no residue. Over the last 20 of 200 more cycles the mean growth is 0.00089 with that haste, and -8.1e-05 without."}}, "RPBE": {"outcomes": {"50 to 325 °C": "no growth of Ir", "350 to 650 °C": "etching"}, "°C": [100, 150, 200, 250, 300, 350, 400], "Ir in a cycle": [0, 0, 0, -0.014, -0.071, -0.27, -0.83], "Ir from the precursor alone, with no sink for its carbon": [0, 0, 0, 0, 0, 0, 0], "Ir from the precursor alone, if its residues can form solids, and its carbon graphite, with no barrier": [0, 0, 0, 0, 0, 0, 0], "C left in broken ligands by its first dose": [0, 0, 0, 0, 0, 0, 0], "at_325_°C_where_the_cycles_give_no_growth": {"left_on_each_nm2": {"O*": 3.9, "F*": 0.1}}}, "rev-vdW-DF2, if every adsorbate crowds every other": {"50 to 275 °C": "no growth of Ir, with solid C favoured", "300 °C": "no growth of Ir, with solid IrO2 favoured", "325 °C": "etching, with solid IrO2 favoured", "350 °C": "self-limited growth, with solid C favoured", "375 °C": "self-limited growth", "400 °C": "no growth of Ir", "425 to 650 °C": "etching"}}, "one_simulated_cycle": {"about": "Cycle 100 of rev-vdW-DF2's simulation at 325 °C, on each nm². Only the largest amounts are given.", "doses": [{"dose": "Ir(hfac)(CO)2", "gases_given_off_less_taken_up": {"CO2(g)": 4.0, "Ir(hfac)(CO)2(g)": -2.3, "HF(g)": 1.6, "CO(g)": 0.78, "H2(g)": 0.29, "CF2O(g)": 0.14, "CF3CHO(g)": 0.12}, "left_after_its_purge": {"CF*": 3.2, "CF3C(O)O*": 2.6, "O*": 2.3, "CC(CF3)O*": 0.77}}, {"dose": "N2O", "gases_given_off_less_taken_up": {"N2O(g)": -17, "N2(g)": 17, "CF2O(g)": 5.8, "CO2(g)": 5.1, "O2(g)": 0.44, "IrO3(g)": 0.11, "NO(g)": 0.011}, "left_after_its_purge": {"O*": 8.3, "F*": 2.0}}], "atoms_still_piling_up_in_each_cycle": {"F": 0.029}}, "simulated_window_up_to_400_°C": {"rev-vdW-DF2": "250 to 400 °C", "r²SCAN+rVV10": "250 to 400 °C", "optB88-vdW": "250 to 400 °C", "RPBE": "none", "agreement": "The functionals disagree on whether there is one.", "rev-vdW-DF2, if every adsorbate crowds every other": "375 °C", "rev-vdW-DF2, if the steps whose tops weren't found have no barrier": "250 to 400 °C", "what the precursor's own deposition leaves of each window if its carbon can also become graphite with no barrier": {"rev-vdW-DF2": "250 to 400 °C", "r²SCAN+rVV10": "250 to 400 °C", "optB88-vdW": "250 to 400 °C"}, "caveat": "Within rev-vdW-DF2's window, a long dose of the precursor by itself favours solid C. It might go on decomposing on that solid, which the model can't show, so a real window may end far lower.", "solids_within_a_cycle": "At 325 °C rev-vdW-DF2 favours solid C after Ir(hfac)(CO)2, by 1.12 eV an atom; and IrO2 after N2O, by 0.20 eV an atom. The model keeps such atoms on top, for another dose to remove, so a real film may be less pure, or that solid.", "self-limited growth, without the window's other conditions": {"rev-vdW-DF2": "225 to 400 °C", "r²SCAN+rVV10": "250 to 400 °C", "optB88-vdW": "200 to 400 °C", "RPBE": "none"}}}